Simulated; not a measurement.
{"formula": "CoSn4", "space_group": "Fdd2", "property": "Mössbauer parameters", "of": {"nucleus": "119Sn"}, "method": {"name": "r²SCAN", "program": "dft", "known_error": "In our tests its isomer shifts missed 27 measured ones by 0.12 mm/s on average, and its splittings were typically a quarter off, and too large for tin(II)."}, "notes": ["The parameters are for atoms at rest. Velocities are for the γ ray of 23.87 keV. The splitting has the sign of eQVzz, for the excited level's tabulated quadrupole moment Q of −132 mb (Stone, IAEA, INDC(NDS)-0833, 2021). A site's number counts its element's sites in the structure's order.", "The isomer shift is against CaSnO₃ or SnO₂, from the density at the nucleus by a straight line that is fitted to the measured shifts of 27 sites. How well it ranks similar crystals hasn't been tested.", "Spin–orbit coupling is left out, which can move the gradients at and beside Sn. In our tests it moved some heavy elements' by next to nothing, and Bi's in Bi₂Se₃ by over half.", "Where the asymmetry is near 1, the signs and Vzz's axis say little.", "The remaining notes are on the crystal's structure and ground state.", "r²SCAN puts the magnetic metals Cr, Fe and Co too low in energy beside many of their compounds, so one that has been made can seem unstable, most of all where that element is among its competing phases. r²SCAN puts grey tin, the reference for Sn, about 0.1 eV per atom too far below white tin, the metal (against the real difference in Mehl et al., arXiv:2010.07168). So a metal's formation energy can be about 0.1 eV too high for each Sn atom, as our fit to measured intermetallics also finds, with a wide scatter. That changes its energy above the hull only where elemental Sn is a competing phase."], "caution": "The crystal's structure or ground state is in some doubt; see the notes after the results.", "structure": {"cell": {"a": 10.796, "b": 11.502, "c": 7.693}, "sites": [["Co", "8a", 0, 0, 0], ["Sn", "16b", 0.0476, 0.1445, 0.2289], ["Sn", "16b", 0.1021, 0.1175, 0.7623]], "relaxed_in": "r²SCAN", "starting_structure": "a calculated one from the Open Quantum Materials Database"}, "values": {"sites": {"Sn1": {"isomer_shift_mm_per_s": 2.32, "quadrupole_splitting_mm_per_s": 2.41, "Vzz_1e21_V_per_m2": -26.2, "asymmetry": 0.83, "Vzz_axis": "at 24° to its shortest bond (to Co)"}, "Sn2": {"isomer_shift_mm_per_s": 2.5, "quadrupole_splitting_mm_per_s": 2.0, "Vzz_1e21_V_per_m2": -23.7, "asymmetry": 0.34, "Vzz_axis": "towards a neighbouring Co"}}, "mean_isomer_shift_mm_per_s": 2.41}, "ground_state": {"method": "r²SCAN", "program": "dft", "energy_above_hull_meV_per_atom": 165, "magnetic_order": "none"}, "notes_on_the_results": {"notes": ["By Löwdin's projections, Sn1's valence shell holds 1.55 s and 2.46 p electrons, of which the p orbital along the axis of Vzz holds 0.96 electrons, and the two across it 0.75 each on average; Sn2's valence shell holds 1.59 s and 2.44 p electrons, of which the p orbital along the axis of Vzz holds 0.95 electrons, and the two across it 0.74 each on average. These counts move charge from anions to cations, so they compare only between sites with like neighbours, and to about 0.03 electron. In our tests such counts followed large changes of a gradient, but not always those of about 10%. In a few test crystals an s electron was worth about +3.6 mm/s of shift, and a p electron −0.4.", "The remaining notes are on the crystal's structure and ground state.", "Another structure of this formula, one built by analogy with a form of RhSn₄, in space group I4_1/acd, lies 78 meV per atom below the crystal."]}, "run_times": {"this_property": ["r²SCAN single point with electric field gradients, 2 runs (10 atoms): 54 s (768 k-points) and 57 s (13×13×13 k-mesh) on 16 vCPUs.", "r²SCAN single point (10 atoms, 8×8×8 k-mesh): 39 s on 16 vCPUs (Intel Xeon).", "Together these used 40 vCPU-minutes."]}}